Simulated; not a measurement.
{"formula": "Co4Pt5", "space_group": "I4/mmm", "property": "dilute substitutional solute", "of": {"solute": "Ni"}, "method": {"name": "r²SCAN supercell, relaxed in a fixed cell and corrected for its strain", "program": "dft", "known_error": "In pure non-magnetic metals, plain r²SCAN missed 22 measured heats of solution by 0.13 eV on average and up to 0.5, 32 changes of volume by 0.6 Å³ and up to 3.8, with transition metals' the worst, and 18 bindings with a vacancy by 0.07 eV and up to 0.2, and all three heats at saturation were 0.3 to 0.7 eV too high; no compound was checked; no magnet was checked in this functional."}, "notes": ["One atom of Ni took the place of one of Co or Pt in a ferromagnetic supercell of 72 atoms that repeats every 11.0 Å, and the atoms were relaxed in the fixed cell. Each of three unlike sites was calculated.", "An element's sites are numbered in the order in which the structure lists them.", "The values leave out spin–orbit coupling.", "The remaining notes are on the crystal's structure and ground state.", "r²SCAN puts the magnetic metals Cr, Fe and Co too low in energy beside many of their compounds, so one that has been made can seem unstable, most of all where that element is among its competing phases.", "r²SCAN can give a metal moments that are too large, or that the real one lacks, and can choose the wrong order."], "values": {"replaces": "Co", "heat_of_solution_from_its_element_eV": -0.21, "chemical_potential_of_the_replaced_atom_for_that_heat_from_its_element_eV": -0.1, "heat_of_solution_at_saturation_eV": -0.1, "change_of_volume_Å3_per_solute_atom": 0.9, "solute_moment_μB": 0.9}, "structure": {"cell": {"a": 8.137, "c": 3.7}, "sites": [["Co", "8h", 0.3247, 0.3247, 0], ["Pt", "2a", 0, 0, 0], ["Pt", "8i", 0.3235, 0, 0]], "relaxed_in": "r²SCAN", "starting_structure": "a calculated one from the Alexandria database"}, "ground_state": {"method": "r²SCAN", "program": "dft", "energy_above_hull_meV_per_atom": 38, "magnetic_order": "ferromagnetic"}, "notes_on_the_results": {"notes": ["Its heat of solution on Co is −0.21 eV, counted from ferromagnetic fcc Ni (space group Fm-3m), so dissolving it gives off heat. By these energies the host lies above a mixture of other phases, and so can't grow in equilibrium. The conditions that those would set stand in for its growth, with a chemical potential, counted from the element at 0 K, of −0.10 eV for Co. The heat would be −0.09 eV on Pt1 and −0.02 eV on Pt2. At saturation the heat on Co is −0.10 eV, with chemical potentials, counted from the elements at 0 K, of −0.11 eV for Ni and −0.10 eV for Co, in equilibrium with solid Co₃Pt from the Materials Project, solid Co₂Pt₃ from Alexandria and solid Co₃NiPt₄ from Alexandria. That heat depends on how stable solid Co₂Pt₃ and solid Co₃NiPt₄ really are, for which only a predicted structure was used. With little or no cost even then, it may dissolve far beyond the dilute limit, or form a compound that isn't listed. The host lies 38 meV per atom above its competing phases of other formulas, and is taken as level with them for the chemical potentials, which is a convention: setting them by the host and some of those phases could move a heat by many times that much.", "With the Ni on Co, relaxing moves the nearest atoms: 4 Co by 0.03 Å outwards on average; 8 Pt by under 0.01 Å on average. The Ni ends 0.12 Å off the site, and as nearest neighbours has 8 Pt at 2.61 to 2.71 Å and 4 Co at 2.67 to 2.77 Å. By the cell's stress and the host's bulk modulus, each atom of Ni would swell the crystal by 0.9 Å³, or 6% of a mean atom's volume. The solute is set against the supercell relaxed without it, which lies 0.04 eV above the undistorted crystal. The Ni has a moment of 0.92 μB, along the host's. It changes the crystal's net moment by −0.92 μB.", "On Pt1 the Ni would change the volume by −3.8 Å³, has a moment of 0.97 μB along the host's, and has 4 Pt at 2.54 Å and 8 Co at 2.69 Å. On Pt2 it would change the volume by −4.0 Å³, has a moment of 0.87 μB along the host's, and has 6 Pt at 2.56 to 2.85 Å and 6 Co at 2.60 Å.", "No site between the atoms was calculated. Each cell was relaxed again after the Ni had been pushed 0.3 Å off its place, so that no symmetry could hold it. That lowered the cell's energy by 0.04 eV for the lone Ni on Pt1 and 0.03 eV for the lone Ni on Pt2, and the results above are for those forms. A lower form may still have been missed. Zero-point motion and the entropy of vibrations are left out."]}, "run_times": {"this_property": ["Choice of a supercell: 2 s on 16 vCPUs (Intel Xeon).", "r²SCAN single point, 17 runs (spin-polarised): from 49 s (72 atoms, 16 k-points) to 13 min (72 atoms, 144 k-points) on 16 vCPUs, summing to 71 min.", "r²SCAN single point, 2 runs (72 atoms, 144 k-points, spin-polarised): 11 to 20 min each on 32 vCPUs.", "r²SCAN relaxation in a fixed cell, 11 runs (72 atoms, 16 k-points, spin-polarised): from 39 s (4 steps) to 20 min (9 steps) on 16 vCPUs (AMD EPYC), summing to 73 min.", "Together these used 54 vCPU-hours.", "Its runs, timed or not, include those on the perfect crystal, but not any shared ones behind its elements' energies and its competing phases."]}}